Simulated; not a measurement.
{"formula": "CsPbBr2Cl", "space_group": "Cmcm", "property": "spin–orbit splittings at the band edges", "method": {"name": "r²SCAN with spin–orbit coupling", "program": "dft", "known_error": "In our tests on 11 semiconductors with no atom heavier than tellurium, r²SCAN's split-off energies were typically 5% under the measured ones (in Carrier and Wei, arXiv:cond-mat/0403409), while its gaps are usually too narrow, and its spin splittings have had only one test against measurement (Sakano et al., arXiv:1205.3005)."}, "notes": ["The bands, and so the gap, were made self-consistent with spin–orbit coupling, with no atom moved.", "The crystal has an inversion, which with time reversal keeps every level twofold, so no band's spins are split.", "Coordinates of k are in the reciprocal axes of the conventional cell.", "The remaining notes are on the crystal's structure and ground state.", "Without spin–orbit coupling, the gap in r²SCAN+rVV10 of a halide of Tl or Pb is typically about 10% too narrow.", "With spin–orbit coupling a gap in r²SCAN+rVV10 is usually too narrow, so it needn't be nearer the real one than the gap without."], "structure": {"cell": {"a": 4.452, "b": 14.81, "c": 10.977}, "sites": [["Cs", "4c", 0, 0.2627, 0.25], ["Pb", "4a", 0, 0, 0], ["Br", "8f", 0, 0.3648, 0.551], ["Cl", "4c", 0, 0.9418, 0.25]], "relaxed_in": "r²SCAN+rVV10", "starting_structure": "a calculated one, made by putting other elements into a structure from the Materials Project or the Crystallography Open Database and relaxing it with the learned potential PET-OMat"}, "values": {"r²SCAN_gap_without_the_coupling_eV": 3.42, "r²SCAN_gap_with_the_coupling_eV": 2.64, "valence_top_at": "near k = (0.27, 0.02, 0)", "conduction_bottom_at": "zone-boundary point k = (0, 1, 0)", "valence_spin_splitting_meV": 0, "valence_spin_splitting_coefficient_α_eV_Å": 0, "conduction_spin_splitting_meV": 0, "conduction_spin_splitting_coefficient_α_eV_Å": 0}, "measured": ["Measured on CsPbBr2Cl (alloy, Pnma): band gap 2.59 eV.", "Measured on CsPbBr2Cl (phase not stated): band gap 2.57 eV (polycrystal)."], "ground_state": {"method": "r²SCAN+rVV10", "program": "dft", "energy_above_hull_meV_per_atom": 12, "magnetic_order": "none"}, "notes_on_the_results": {"notes": ["Without the coupling, neither edge is a threefold level that lies clear of the other bands, so no split-off energy is given."]}, "run_times": {"this_property": ["r²SCAN single point, 2 runs (10 atoms): 8 s (45 k-points) and 13 s (120 k-points) on 4 vCPUs (AMD EPYC).", "r²SCAN single point with band energies (10 atoms, 45 k-points, bands at 63 k-points): 8 s on 16 vCPUs (AMD EPYC).", "r²SCAN single point with band energies, 2 runs (10 atoms, 45 k-points): 10 s (bands at 10 k-points) and 13 s (bands at 20 k-points) on 4 vCPUs (AMD EPYC).", "r²SCAN+SOC single point with band energies (10 atoms, 45 k-points, with a search for the band edges over many further k-points): 15 s on 16 vCPUs (AMD EPYC).", "Together these used 9.1 vCPU-minutes."]}}